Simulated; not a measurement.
{"formula": "C6H15N3O7", "space_group": "C2/c", "property": "Bader charges", "method": {"name": "r²SCAN+rVV10, with Bader's analysis of the density", "program": "our DFT code", "known_error": "In our tests on over 100 crystals, our DFT code's and VASP's mean charges of an element differed by 0.01 e in the median, and by about 0.3 e at most, in perchlorates, where our DFT code's match a calculation with all the electrons."}, "notes": ["Sites are numbered by element in the order of the structure's list, and are given only where an element's atoms differ by 0.05 e or more.", "A Bader charge is not an oxidation state: in a salt it's usually smaller, and in an alloy it also counts how the atoms share the space.", "Our own script averages the atoms' charges, and gives any maximum of the density on a bond between two like atoms of a non-metal or metalloid to those atoms.", "The remaining notes are on the crystal's structure and ground state.", "In a crystal of molecules, the gap in r²SCAN+rVV10 was typically 35 to 45% narrower than by G₀W₀ in our tests."], "structure": {"cell": {"a": 19.227, "b": 5.179, "c": 10.797, "beta": 112.81}, "sites": [["C", "8f", 0.0916, 0.195, 0.5533], ["C", "8f", 0.1319, 0.048, 0.6822], ["C", "8f", 0.1821, 0.2188, 0.7947], ["H", "4c", 0.25, 0.25, 0], ["H", "8f", 0.0531, 0.0716, 0.4753], ["H", "8f", 0.0601, 0.358, 0.5691], ["H", "8f", 0.0902, 0.0426, 0.2142], ["H", "8f", 0.1177, 0.4367, 0.4256], ["H", "8f", 0.1663, 0.1091, 0.1686], ["H", "8f", 0.1695, 0.1615, 0.4606], ["H", "8f", 0.1887, 0.3984, 0.574], ["O", "4e", 0, 0.3338, 0.25], ["O", "8f", 0.0491, 0.303, 0.8442], ["O", "8f", 0.1931, 0.4477, 0.7772], ["O", "8f", 0.2132, 0.104, 0.9112], ["N", "4e", 0, 0.5749, 0.25], ["N", "8f", 0.1459, 0.3038, 0.4995]], "relaxed_in": "r²SCAN+rVV10", "starting_structure": "a measured one from the Crystallography Open Database"}, "values": {"mean_charges_e": {"C": 0.66, "H": 0.29, "O": -0.97, "N": -0.48}, "charges_of_unlike_sites_e": {"C1": 0.31, "C2": -0.02, "C3": 1.69, "H1": 0.65, "H2": 0.09, "H3": 0.05, "H4": 0.1, "H5": 0.51, "H6": 0.08, "H7": 0.51, "H8": 0.48, "O1": -0.56, "O2": -0.59, "O3": -1.27, "O4": -1.27, "N1": 0.87, "N2": -1.15}, "mean_basin_volumes_Å3": {"C": 7.0, "H": 4.2, "O": 15.8, "N": 10.3}}, "ground_state": {"method": "r²SCAN+rVV10", "program": "our DFT code", "energy_above_hull_meV_per_atom": 236, "magnetic_order": "none"}, "notes_on_the_results": {"notes": ["The remaining notes are on the crystal's structure and ground state.", "Its volume ends 6% smaller than in the measured structure from which it began. The calculation leaves out thermal and zero-point expansion."]}, "run_times": {"this_property": ["Our DFT code, r²SCAN+rVV10 single point with Bader charges (62 atoms, 80 k-points): 36 s on 16 vCPUs (Intel Xeon)."]}}